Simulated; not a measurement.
{"formula": "Cu5RhBr12", "space_group": "C2/m", "property": "orbital make-up of the electronic states", "method": {"name": "r²SCAN+U+rVV10 (U = 3 eV on Cu), with Löwdin's projections of the states", "program": "our DFT code", "known_error": "In our tests on eleven compounds of Cr to Ni, VASP's U, which acts on other orbitals than our DFT code's, gave the d states 1 to 9 points more of the valence edge, in one made the lowest empty state another band's, and moved the d states' centre up by up to 0.4 eV and the anion's p down by up to 0.6 in the five where those were compared, while another choice of orbitals often changes a share by 10 to 60% of itself."}, "notes": ["Our DFT code projects the states on free atoms' orbitals, made orthogonal by Löwdin's method, and our own script averages over energy, so counts and shares are approximate.", "A shell's centre is the mean energy of the middle 80% of its filled states, over all its element's atoms, and its marks are the means around their 10% and 90% points. Its count includes its share of the bonds, so a formally empty shell has one too.", "Energies are from the Fermi level, and states are counted down to −12 eV, or −17 for Br 4p. A shell may have gaps between its marks, so its centre is a mean and needn't be a level. Weight in a distant band can pull a mark far out, and the centre too.", "The U lowers the filled states of the shell that it acts on and raises the empty ones, so these figures depend on its size.", "Densities of states are of both spins, and are converged to about 5%, except beside narrow peaks and in dips. Those at the Fermi level are averaged over about 0.1 eV, so beside a steep edge they take in its tail.", "The rest of the states lies in shells that aren't named, such as most elements' outer s, or in no orbital, as between the atoms. Most metals' empty p shells aren't projected on, so their neighbours' counts and shares take in part of that weight.", "These states are calculated without spin–orbit coupling, which would split Br 4p.", "The remaining notes are on the crystal's structure and ground state.", "r²SCAN+U+rVV10 can choose the wrong magnetic order, or give one to a crystal that really has none."], "caution": "The crystal's structure or ground state is in some doubt; see the notes after the results.", "structure": {"cell": {"a": 6.77, "b": 10.673, "c": 12.433, "beta": 102.7}, "sites": [["Cu", "2a", 0, 0, 0], ["Cu", "4g", 0, 0.3331, 0], ["Cu", "4h", 0, 0.1698, 0.5], ["Rh", "2d", 0, 0.5, 0.5], ["Br", "4i", 0.1403, 0, 0.3943], ["Br", "4i", 0.3309, 0, 0.8793], ["Br", "8j", 0.0879, 0.3356, 0.3777], ["Br", "8j", 0.1672, 0.1667, 0.1213]], "relaxed_in": "r²SCAN+U+rVV10 (U = 3 eV on Cu)", "starting_structure": "a calculated one from the Alexandria database"}, "values": {"filled_shells": {"Cu 3d": {"electrons_per_atom": 9.6, "centre_eV": -3.53, "lower_mark_eV": -5.1, "upper_mark_eV": -1.9}, "Rh 4d": {"electrons_per_atom": 7.8, "centre_eV": -2.77, "lower_mark_eV": -5.0, "upper_mark_eV": -0.9}, "Br 4p": {"electrons_per_atom": 5.4, "centre_eV": -3.03, "lower_mark_eV": -5.2, "upper_mark_eV": -1.0}}, "states_at_the_fermi_level_per_eV_per_atom": 0.21, "mean_states_per_eV_per_atom_in_ranges_from_the_fermi_level": {"−1.5 to 0 eV": 0.72, "−0.3 to 0 eV": 0.19, "0 to 0.3 eV": 0.32, "0 to 1.5 eV": 0.26}, "shares_at_the_fermi_level_percent": {"Cu 3d": 49, "Br 4p": 46, "Rh 4d": 3, "the rest": 2}, "states_at_the_fermi_level_per_eV_per_atom_of_its_element": {"Cu 3d": 0.36, "Rh 4d": 0.1, "Br 4p": 0.14}}, "ground_state": {"method": "r²SCAN+U+rVV10", "program": "our DFT code", "energy_above_hull_meV_per_atom": 15, "magnetic_order": "ferromagnetic", "kind_of_order_is_decided_in_this_method": false}, "notes_on_the_results": {"notes": ["Within 1.5 eV of the Fermi level the density of states, per eV and atom and averaged over about 0.1 eV, is highest (1.34) at −1.30 eV. Unaveraged, it is under 0.002, as in a gap or a very light band, from about +0.87 to +1.18 eV.", "The remaining notes are on the crystal's structure and ground state.", "The crystal's relaxation moved far from the starting structure.", "The magnetic order is undecided, since the lowest states are too close to rank with confidence.", "The electrons with a U may settle in several states, and this is the lowest that a search found in this cell.", "The crystal comes out as a metal with its U, which suits insulators: a U favours moments, and an order of charges or orbitals that would open a gap can be missed."]}, "run_times": {"this_property": ["Our DFT code, r²SCAN+U+rVV10 single point with density of states (18 atoms, 147 k-points, 864-point k-mesh for the density of states, spin-polarised): 7.5 min on 16 vCPUs (Intel Xeon)."]}}